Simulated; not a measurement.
{"formula": "HfAs", "space_group": "P6_3/mmc", "property": "phonon-limited electrical resistivity", "method": {"name": "Harmonic phonons and their coupling to the electrons by linear response in r²SCAN, without spin–orbit coupling, and then the Boltzmann equation, whose result our own script scales to the converged plasma energy", "program": "dft", "known_error": "In our tests it gave 0.35 to 1.6 times the measured resistivities of 37 compounds, and typically 0.85 times."}, "notes": ["The mesh of phonons stands for a supercell 11 Å wide. The electrons' smearing of 0.4 eV, with which the phonons were calculated, can hide a weak charge-density wave. For the sums over the Fermi surface, the phonons and their coupling were interpolated onto a much denser mesh.", "The resistivity that is given without an axis is the inverse of the conductivity's mean over directions, the mean free path is a mean too, and the plasma energy a root mean square.", "In our tests on 20 superconductors, λ in r²SCAN was typically 1.5 times the value inferred from experiment."], "caution": "Some of these results are doubtful; see the notes after them.", "values": {"resistivity_300K_microohm_cm": 37, "resistivity_by_axis_300K_microohm_cm": {"a": 32, "c": 55}, "resistivity_rise_300K_percent_per_K": 0.35, "resistivity_77K_microohm_cm": 6.6, "resistivity_of_8nm_wire_along_best_of_three_axes_300K_microohm_cm": 55, "current_weighted_mean_free_path_300K_nm": 7.8, "drude_lifetime_300K_fs": 14, "electronic_thermal_conductivity_by_wiedemann_franz_300K_W_per_m_K": 20, "plasma_energy_eV": 3.1, "plasma_energy_by_axis_eV": {"a": 3.4, "c": 2.4}, "root_mean_square_fermi_speed_1e6_m_per_s": 0.48, "states_of_both_spins_at_fermi_level_per_eV_per_atom": 0.31, "electron_phonon_coupling_lambda": 0.26, "transport_electron_phonon_coupling": 0.31, "phonon_energy_below_which_half_of_the_transport_coupling_lies_meV": 13, "phonon_energy_below_which_half_of_the_resistivity_at_77K_lies_meV": 12}, "structure": {"cell": {"a": 3.793, "c": 12.684}, "sites": [["Hf", "4f", "1/3", "2/3", 0.6172], ["As", "2a", 0, 0, 0], ["As", "2c", "1/3", "2/3", 0.25]], "relaxed_in": "r²SCAN", "starting_structure": "a calculated one from the Materials Project"}, "ground_state": {"method": "r²SCAN", "program": "dft", "energy_above_hull_meV_per_atom": 0, "magnetic_order": "none"}, "notes_on_the_results": {"notes": ["In μΩ cm, the resistivity is 1207 times the transport coupling, λ_tr, over the square of the plasma energy in eV, times 0.97 for how fully 300 K excites the phonons, and times 0.96 for the rest: the current favours the states that scatter least, and the bands change within kT of the Fermi level. The rise with temperature and the value at 77 K are by Ziman's formula, which at 77 K lay 10 to 80% above the full Boltzmann equation in our tests.", "The wire is a square one along a, the best of three directions at right angles, whose walls scatter every electron diffusely. Wires in other directions may differ: in our two tests on cubic metals, they gave up to 7% more in NiAl, and about twice as much in ReO₃.", "The mean free path isn't scaled to the converged plasma energy, and its convergence with the mesh for the Fermi surface wasn't checked. With an eighth of the points on the mesh for the Fermi surface, the resistivity comes out 1% lower, and the wire's differs by 1%. The full mesh's density of states is within 3% of the converged one. The phonons' own mesh wasn't refined. The phonons were calculated directly at none of the wavevectors that would double the primitive cell, so an instability there could be missed.", "The remaining notes are on the crystal's structure and ground state.", "Only estimates put some other structures of this formula higher, so one may still be lower. They rest partly on a stored DFT result in the DFT code's r²SCAN+rVV10, shifted by a fit to the scale of the DFT code's r²SCAN, and partly on a structure that a learned potential relaxed, and DFT didn't."]}, "run_times": {"this_property": ["r²SCAN single point, 2 runs (8 atoms): 5 s (72 k-points) and 11 s (676 k-points) on 4 vCPUs.", "r²SCAN relaxation (8 atoms, 300 k-points, 3 steps): 9 s on 4 vCPUs (AMD EPYC 9R45).", "r²SCAN DFPT electron–phonon coupling with its ground state, Boltzmann resistivity and Eliashberg equations (8 atoms, 243 k-points, 9-point q-mesh, 4,608-point fine k- and q-mesh): 9.9 min on 60 vCPUs (AMD EPYC).", "Together these used 9.9 vCPU-hours."]}}